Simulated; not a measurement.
{"formula": "C9H14Br4", "space_group": "P-1", "property": "effective masses", "method": {"name": "r²SCAN+rVV10 without spin–orbit coupling or phonons, as the bare bands' conductivity masses, averaged over each edge's carriers at 300 K", "program": "The DFT code and BoltzTraP2 26.3.1"}, "notes": ["A carrier's mass is the harmonic mean over directions.", "The distance to the next band is the least at one k-point, among the states within 0.1 eV of the edge.", "A density-of-states mass gives the effective density of states at 300 K, and can lie under the conductivity mass where a band isn't parabolic.", "Coordinates of k are in the reciprocal axes of the conventional cell.", "The remaining notes are on the crystal's structure and ground state.", "In a crystal of molecules, the gap in r²SCAN+rVV10 was typically 35 to 45% narrower than by G₀W₀ in our tests."], "values": {"electron_mass_mₑ": 4.2, "electron_masses_by_direction_mₑ": {"at 4° from a": 2.9, "at 20° from the normal to the ab plane": 3.4, "at 22° from the normal to the ac plane": 13}, "electron_density_of_states_mass_mₑ": 3.6, "effective_density_of_conduction_states_at_300_K_per_cm3": 1.7e+20, "conduction_bottom_at": "Γ", "distance_to_the_next_conduction_band_eV": 0.06, "hole_mass_mₑ": 9.2, "hole_masses_by_direction_mₑ": {"at 19° from the normal to the ab plane": 4.5, "at 20° from b": 19, "at 13° from the normal to the bc plane": 21}, "hole_density_of_states_mass_mₑ": 8.5, "effective_density_of_valence_states_at_300_K_per_cm3": 6.3e+20, "valence_top_at": "zone-boundary point k = (0.5, 0, 0)", "distance_to_the_next_valence_band_eV": 0.01}, "structure": {"cell": {"a": 7.52, "b": 8.862, "c": 9.389, "alpha": 88.62, "beta": 78.05, "gamma": 72.77}, "sites": [["C", "2i", 0.06, 0.4067, 0.1916], ["C", "2i", 0.0918, 0.1128, 0.1318], ["C", "2i", 0.1276, 0.2682, 0.0828], ["C", "2i", 0.1349, 0.3881, 0.3311], ["C", "2i", 0.1875, 0.8567, 0.26], ["C", "2i", 0.1982, 0.0261, 0.2476], ["C", "2i", 0.3533, 0.325, 0.3041], ["C", "2i", 0.4069, 0.0294, 0.223], ["C", "2i", 0.4393, 0.1482, 0.3228], ["H", "2i", 0.0611, 0.8663, 0.8292], ["H", "2i", 0.0617, 0.3038, -0.0107], ["H", "2i", 0.0702, 0.3134, 0.4056], ["H", "2i", 0.0881, 0.5048, 0.3856], ["H", "2i", 0.089, 0.509, 0.1357], ["H", "2i", 0.1339, 0.0345, 0.0343], ["H", "2i", 0.1224, 0.08, 0.3554], ["H", "2i", 0.2797, 0.2508, 0.0405], ["H", "2i", 0.3897, 0.1211, 0.436], ["H", "2i", 0.3997, 0.3873, 0.3818], ["H", "2i", 0.4158, 0.3586, 0.1965], ["H", "2i", 0.4066, 0.8745, 0.6918], ["H", "2i", 0.4566, 0.0512, 0.1087], ["H", "2i", 0.498, 0.9125, 0.2421], ["Br", "2i", 0.0767, 0.1513, 0.7069], ["Br", "2i", 0.2256, 0.5227, 0.7549], ["Br", "2i", 0.2884, 0.7565, 0.427], ["Br", "2i", 0.3287, 0.7264, 0.0822]], "relaxed_in": "r²SCAN+rVV10", "starting_structure": "a measured one from the Crystallography Open Database"}, "ground_state": {"method": "r²SCAN+rVV10", "program": "dft", "energy_above_hull_meV_per_atom": 89, "magnetic_order": "none"}, "notes_on_the_results": {"on_the_method": {"known_error": "We have no test on crystals of molecules or on bands as narrow as its electrons' and holes', whose masses depend strongly on the functional, and whose real carriers often hop as small polarons."}}, "run_times": {"this_property": ["r²SCAN+rVV10 single point with band energies, 5 runs (54 atoms, 18 k-points): from 17 s (bands at 294 k-points) to 27 s (bands at 320 k-points) on 16 vCPUs, summing to 2.0 min.", "BoltzTraP2, band interpolation and Boltzmann transport (54 atoms, 7 bands, 370 irreducible k-points): 4 s on 4 vCPUs (Intel Xeon).", "Together these used 33 vCPU-minutes."]}}